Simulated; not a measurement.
{"property": "binding energies and charge levels of a defect pair", "host": "silicon", "formula": "Si", "space_group": "Fd-3m", "defect": "Ga on a site of Si next to an interstitial Co", "symbol": "Ga_Si–Co_i", "method": "The defects' values and the gaps are calculated by DFT, and not measured. The main ones are the hybrid HSE06's, with r²SCAN's beside them where those were obtained. The program is the DFT code, a plane-wave PAW code, at 420 eV, with one mean-value k-point in each supercell. In every functional the cell is held at r²SCAN's lattice, and the host's sites and the distances between them are r²SCAN's. At each charge r²SCAN relaxed many starts in the small cell (sites, bonds made or broken, spins and random moves), and the best of those in the main cell. HSE06 then relaxed the best few at the charges that might be stable, with further starts where a carrier might settle on one atom. In the main cell the lowest states' energies add r²SCAN's change from that k-point to a 2×2×2 mesh. Charged cells have Kumagai and Oba's correction (Phys. Rev. B 89, 195205), by our own code, with the static permittivity. Band edges are the perfect crystal's in the same functional, a hybrid's from a coarse mesh plus r²SCAN's change to a fine one, and they aren't shifted to the measured gap. As a check of the size, r²SCAN's lowest structures were relaxed again in the large cell. There is no spin–orbit coupling, dispersion term or vibrational energy. Each run's spin is collinear and fixed. Open shells with no net spin were tried only on dangling bonds in a covalent crystal, or where some moments had turned over by themselves. Holes on separate anions were mostly tried only with parallel spins, so their net spin is undecided.", "known_error": "Against 60 measured levels of pairs, most of them in Si and none a deep one in an oxide, this method's HSE06 missed by 0.09 eV on average and by at most 0.42, so close levels or spins may be in the wrong order, and 14 of the 60 came out metastable or at or beyond a band's edge. Against 18 measured binding energies HSE06 missed by 0.21 eV on average and by at most 0.74, nearly always binding too strongly. Other functionals' values weren't checked against measurements. Levels in wide-gap oxides and nitrides are probably less sure, since they move with the share of exact exchange. The large cell moved about 95% of r²SCAN's levels and bindings by 0.09 eV or less, though it tends to move a layered host's further. Searching 61 defects again, with three times the random moves, found a lower state in HSE06 for 5 of them, by 0.2 to 0.5 eV, and at 7 of 183 stable charges.", "definitions": "The two parts are nearest neighbours of their kinds of site, and an interstitial lies beside its partner or on an atom beside it. A binding energy is the separate parts' energy less the pair's, so it's positive where they attract. At a fixed charge the parts share it in the cheapest way that their counted states allow, which may leave a hole (h⁺) or an electron (e⁻) to the crystal. At a given Fermi level each has its own stable charge, and electrons come and go at that level. A neutral defect is the lowest of its neutral state and its charged ones with their carriers given to the crystal, at the band's edge or self-trapped. Each charge has the lowest sites, shape and spin that were found for it, so a level may join states on unlike sites. Levels are thermodynamic. Stable charges, structures and unlabelled values are HSE06's. A level at or just beyond an edge is of a localised state, and may lie inside the real gap, above all where HSE06's is too narrow. Another functional's values are for the same charges, from its own valence band, and may lie outside its own gap. They're left out where no such state was obtained in it, or its lowest isn't counted. A state isn't counted if a carrier has over 30% of its weight spread on the far half of the atoms, so shallow, hydrogen-like levels are missing, and such a donor or acceptor shows as charged across the gap. Nor is one in which the host breaks down at an extreme charge, by joining its anions with more holes than the parts bring or by further atoms leaving their sites, though most that have a milder charge's shape do count, as do most pairs with v_O at +2. Such states weren't searched in full. A state's energy is its cell's less the perfect cell's, with its electrons exchanged at the valence band's top and no reservoir for its atoms. Its nearest atoms are in Å from its middle. An atom's moment is the spin in its share of the cell, which can be a neighbour's dangling bond's. A small v is a vacancy.", "notes_with_values_in_HSE06_unless_they_name_another_method": ["Some of these results are doubtful; see the notes after them."], "band_gap_eV": {"HSE06": 1.14, "r2SCAN": 0.77}, "binding_energies": {"at_fixed_charge": [{"reaction": "Ga_Si(-1) + Co_i(+1) → Ga_Si–Co_i(0)", "binding_eV": {"HSE06": 0.59, "r2SCAN": 0.56, "r2SCAN_in_the_large_cell": 0.56}}], "by_fermi_level_in_HSE06": [{"fermi_level": "the valence band's top", "reaction": "Ga_Si(-1) + Co_i(+1) → Ga_Si–Co_i(0)", "binding_eV": {"HSE06": 0.59}}, {"fermi_level": "mid-gap", "reaction": "Ga_Si(-1) + Co_i(+1) → Ga_Si–Co_i(0)", "binding_eV": {"HSE06": 0.59}}, {"fermi_level": "the conduction band's bottom", "reaction": "Ga_Si(-1) + Co_i(0) → Ga_Si–Co_i(0) + e⁻", "binding_eV": {"HSE06": 0.53}}], "between_neutral_defects_in_HSE06": {"binding_eV": {"HSE06": 1.68}, "with_their_carriers_in_the_crystal": ["Ga_Si(-1)"]}}, "stable_charges_in_HSE06": [0], "charge_transition_levels": [], "parts_alone": {"Ga_Si": {"stable_charges_in_HSE06": [-1], "charge_transition_levels": []}, "Co_i": {"stable_charges_in_HSE06": [1, 0], "charge_transition_levels": [{"transition": "(+1/0)", "above_valence_band_eV": {"HSE06": 1.09, "r2SCAN": 0.53, "r2SCAN_in_the_large_cell": 0.53}, "below_conduction_band_in_HSE06_eV": 0.05}]}}, "states": [{"method": "HSE06, with r²SCAN's change to the finer mesh in its energy", "charge": 2, "stable_for_fermi_levels_eV": null, "net_spin_μB": 0, "structure": "One Co lies between the sites, with 1 Ga at 2.24 Å and 9 Si at 2.45 to 3.05 Å. One Ga lies 0.35 Å from a 4-fold site of Si, with 1 Co at 2.24 Å and 4 Si at 2.30 to 2.58 Å. Those two atoms are 2.24 Å apart.", "energy_eV": {"HSE06": -8268.824}, "of_which_Kumagai_Oba_correction_eV": 0.494}, {"method": "HSE06, with r²SCAN's change to the finer mesh in its energy", "charge": 1, "stable_for_fermi_levels_eV": null, "net_spin_μB": 3, "structure": "One Co lies between the sites, with 5 Si at 2.34 to 2.39 Å and 1 Ga at 2.43 Å. One Ga lies on a 4-fold site of Si, with 4 Si at 2.35 to 2.56 Å and 1 Co at 2.43 Å. Those two atoms are 2.43 Å apart. Its largest moments, in μB, are 1.95 on Co, 0.14 on Si, 0.14 on Si and 0.10 on Ga.", "energy_eV": {"HSE06": -8270.056}, "of_which_Kumagai_Oba_correction_eV": 0.163}, {"method": "HSE06, with r²SCAN's change to the finer mesh in its energy", "charge": 0, "stable_for_fermi_levels_eV": [0.0, 1.14], "net_spin_μB": 2, "structure": "One Co lies between the sites, with 1 Ga at 2.44 Å and 9 Si at 2.45 to 2.76 Å. One Ga lies on a 4-fold site of Si, with 4 Si at 2.34 to 2.45 Å and 1 Co at 2.44 Å. Those two atoms are 2.44 Å apart. Its largest moments, in μB, are 1.81 on Co.", "energy_eV": {"HSE06": -8270.458}, "of_which_Kumagai_Oba_correction_eV": 0, "nearest_atoms": ["Co -0.71 0.70 0.71", "Ga 0.71 -0.70 -0.71", "Si 2.06 -2.06 -2.06", "Si -0.76 0.76 -2.02", "Si -0.76 -2.01 0.76", "Si 2.02 0.76 0.76", "Si -2.13 -0.69 2.13", "Si 0.69 2.13 2.13", "Si -2.13 2.13 -0.69", "Si -0.73 0.73 3.45", "Si -3.45 0.73 0.73", "Si -0.72 3.46 0.72"], "next_state_found": {"method": "HSE06, with r²SCAN's change to the finer mesh in its energy", "higher_by_eV": {"HSE06": 0.13}, "net_spin_μB": 2, "structure": "One Ga lies on a 4-fold site of Si, with 4 Si at 2.38 to 2.43 Å and 1 Co at 2.77 Å. One Co lies between the sites, with 9 Si at 2.41 to 2.75 Å and 1 Ga at 2.77 Å. Those two atoms are 2.77 Å apart. Its largest moments, in μB, are 1.81 on Co."}}, {"method": "HSE06, with r²SCAN's change to the finer mesh in its energy", "charge": -1, "stable_for_fermi_levels_eV": null, "net_spin_μB": 1, "structure": "One Co lies between the sites, with 8 Si at 2.32 to 2.82 Å and 1 Ga at 2.62 Å. One Ga lies on a 4-fold site of Si, with 4 Si at 2.37 to 2.42 Å and 1 Co at 2.62 Å. Those two atoms are 2.62 Å apart. Its largest moments, in μB, are 1.16 on Co.", "energy_eV": {"HSE06": -8268.853}, "of_which_Kumagai_Oba_correction_eV": 0.039}, {"method": "HSE06, with r²SCAN's change to the finer mesh in its energy", "charge": -2, "stable_for_fermi_levels_eV": null, "net_spin_μB": 0, "structure": "One Co lies between the sites, with 6 Si at 2.27 to 2.35 Å. One Ga lies on a 4-fold site of Si, with 4 Si at 2.39 to 2.40 Å and 1 Co at 3.04 Å. Those two atoms are 3.04 Å apart.", "energy_eV": {"HSE06": -8267.036}, "of_which_Kumagai_Oba_correction_eV": 0.281}], "search": {"charges_tried": [-2, -1, 0, 1, 2, 3, 4], "r2SCAN_relaxations_in_the_small_cell": 390, "r2SCAN_relaxations_in_the_main_cell": 40, "HSE06_relaxations": 13}, "host_crystal": {"lattice": "relaxed in r²SCAN", "primitive_cell_Å": ["0.0000 2.7221 -2.7221", "-2.7221 -2.7221 0.0000", "0.0000 2.7221 2.7221"], "atoms_Å": ["Si -2.0415 0.6805 -2.0416", "Si -0.6805 2.0416 2.0416"], "static_permittivity_in_r2SCAN_xx_yy_zz": [11.7, 11.7, 11.7], "supercells": {"small": {"atoms": 64, "nearest_image_Å": 10.9}, "main": {"atoms": 216, "nearest_image_Å": 16.3, "matrix": [[-3, -6, -3], [-3, 0, 3], [-3, 0, -3]], "k_point": [0.23, -0.23, -0.25]}, "large": {"atoms": 512, "nearest_image_Å": 21.8}}}, "notes_on_the_results": {"notes_with_values_in_HSE06_unless_they_name_another_method": ["Co_i(0) has another spin within 0.1 eV, so its spin is undecided."]}, "run_times": ["search of many r²SCAN relaxations, four at a time, in the small cell, 11 runs (64 to 65 atoms): 311 to 1,841 s each on 16 vCPUs (AMD EPYC).", "r²SCAN relaxation, in the main cell, 41 runs: 70 to 892 s each on 8 vCPUs (AMD EPYC, Intel Xeon).", "HSE06 band edges, in the primitive cell (2 atoms): 7 s on 32 vCPUs (AMD EPYC).", "r²SCAN band edges, in the primitive cell, 2 runs (2 atoms): 6 to 14 s each on 32 vCPUs (AMD EPYC).", "HSE06 relaxation, in the main cell, 14 runs: 7 to 52 s each on one H100.", "r²SCAN single point, in the main cell on 2×2×2 k-points, 23 runs: 87 to 470 s each on 16 vCPUs (AMD EPYC, Intel Xeon).", "r²SCAN single point, in the main cell, 10 runs: 70 to 229 s each on 8 vCPUs (AMD EPYC, Intel Xeon).", "r²SCAN relaxation, in the large cell: 113 s on 32 vCPUs (AMD EPYC).", "r²SCAN relaxation, in the large cell: 16 s on one H100."]}